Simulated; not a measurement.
{"formula": "Ca5Pt2Sn5", "space_group": "C2/m", "property": "electric field gradients and quadrupole couplings", "method": {"name": "r²SCAN", "program": "dft", "known_error": "These runs use's own PAW data, which differ from the ground state's."}, "notes": ["The gradients are for atoms at rest. Vzz is the tensor's principal value of largest size. A coupling is the size of eQVzz/h, for the isotope's tabulated quadrupole moment Q (Stone, IAEA, INDC(NDS)-0833, 2021). A site's number counts its element's sites in the structure's order.", "Spin–orbit coupling is left out, which can move the gradients at and beside Pt and Sn. In our tests it moved some heavy elements' by next to nothing, and Bi's in Bi₂Se₃ by over half.", "We haven't compared a gradient at Pt with measurement, so the known error doesn't cover it."], "caution": "Some of these results are doubtful; see the notes after them.", "values": {"sites": {"Ca1": {"Vzz_1e21_V_per_m2": 1.93, "asymmetry": 0.86, "isotope": "43Ca", "quadrupole_coupling_size_MHz": 1.91, "highest_NQR_line_MHz": 0.376}, "Ca2": {"Vzz_1e21_V_per_m2": -2.18, "asymmetry": 0.14, "isotope": "43Ca", "quadrupole_coupling_size_MHz": 2.15, "highest_NQR_line_MHz": 0.461}, "Ca3": {"Vzz_1e21_V_per_m2": 2.77, "asymmetry": 0.68, "isotope": "43Ca", "quadrupole_coupling_size_MHz": 2.73, "highest_NQR_line_MHz": 0.557}, "Pt": {"Vzz_1e21_V_per_m2": 23.0, "asymmetry": 0.29, "Vzz_axis": "at 89° to its shortest bond (to Sn)"}, "Sn1": {"Vzz_1e21_V_per_m2": -17.4, "asymmetry": 0.22}, "Sn2": {"Vzz_1e21_V_per_m2": 21.0, "asymmetry": 0.1}, "Sn3": {"Vzz_1e21_V_per_m2": 24.8, "asymmetry": 0.75}}}, "structure": {"cell": {"a": 16.326, "b": 4.735, "c": 10.245, "beta": 128.79}, "sites": [["Ca", "2a", 0, 0, 0], ["Ca", "4i", 0.1399, 0, 0.8442], ["Ca", "4i", 0.1581, 0, 0.4907], ["Pt", "4i", 0.3417, 0, 0.9038], ["Sn", "2d", 0, 0.5, 0.5], ["Sn", "4i", 0.2498, 0, 0.2506], ["Sn", "4i", 0.4728, 0, 0.7772]], "relaxed_in": "r²SCAN", "starting_structure": "a calculated one from the Alexandria database"}, "ground_state": {"method": "r²SCAN", "program": "dft", "energy_above_hull_meV_per_atom": 104, "magnetic_order": "none"}, "notes_on_the_results": {"notes": ["By Löwdin's projections in the DFT code, Pt's d orbitals hold 9.12 electrons, and dxy + dx²−y² − (dxz + dyz)/2 − dz² is −0.07, with z along the axis of Vzz. These counts move charge from anions to cations, so they compare only between sites with like neighbours, and to about 0.03 electron. A positive imbalance makes Vzz more positive, but uneven p orbitals, which aren't counted, often outweigh it.", "The gradient at Pt is what is left of large parts that cancel.", "At Ca1, Ca2, Ca3, Sn1, Sn2 and Sn3, a coarser mesh of k-points may change the gradient by up to a quarter, or by 0.04 × 10²¹ V/m² where it is small.", "Where the asymmetry is near 1, Vzz's sign and axis say little."]}, "run_times": {"this_property": ["r²SCAN single point with electric field gradients (12 atoms, 640 k-points): 2.2 min on 4 vCPUs (Intel Xeon).", "r²SCAN single point with electric field gradients on a coarser k-mesh as a check (12 atoms, 288 k-points): 55 s on 4 vCPUs (Intel Xeon).", "r²SCAN single point (12 atoms, 288 k-points): 17 s on 16 vCPUs (AMD EPYC).", "Together these used 17 vCPU-minutes."]}}